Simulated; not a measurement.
{"formula": "Ba6Po5Se", "space_group": "C2/m", "property": "electric field gradients and quadrupole couplings", "method": {"name": "r²SCAN+rVV10", "program": "dft", "known_error": "In our tests on 74 crystals, 83 quadrupole couplings of various elements lay typically 10% from the measured ones, and within 25% four times in five, though small ones can be far off."}, "notes": ["The gradients are for atoms at rest. Vzz is the tensor's principal value of largest size. A coupling is the size of eQVzz/h, for the isotope's tabulated quadrupole moment Q (Stone, IAEA, INDC(NDS)-0833, 2021). A site's number counts its element's sites in the structure's order.", "Spin–orbit coupling is left out, which can move the gradients at and beside Po. In our tests it moved some heavy elements' by next to nothing, and Bi's in Bi₂Se₃ by over half.", "We haven't compared a gradient at Po1, Po2 and Po3 with measurement, so the known error doesn't cover it.", "The remaining notes are on the crystal's structure and ground state.", "Nearly all the compounds of Po from which the hull is built are copies of like elements' compounds, so a missing competing phase is likelier than usual.", "Without spin–orbit coupling, the gap in r²SCAN+rVV10 of a compound of Pb, Bi or Po can be far wider than the real one, as it is in PbTe and Bi₂Te₃.", "With spin–orbit coupling a gap in r²SCAN+rVV10 is usually too narrow, so it needn't be nearer the real one than the gap without."], "caution": "Some of these results are doubtful; see the notes after them.", "structure": {"cell": {"a": 8.651, "b": 14.975, "c": 8.642, "beta": 109.51}, "sites": [["Ba", "4i", 0.2614, 0, 0.7437], ["Ba", "8j", 0.241, 0.3398, 0.7426], ["Po", "2a", 0, 0, 0], ["Po", "4g", 0, 0.3295, 0], ["Po", "4h", 0, 0.1662, 0.5], ["Se", "2d", 0, 0.5, 0.5]], "relaxed_in": "r²SCAN+rVV10", "starting_structure": "a guess, made by putting other elements into another crystal's structure, with its cell estimated from like compounds, by learned potentials and a fit to DFT's volumes"}, "values": {"sites": {"Ba1": {"Vzz_1e21_V_per_m2": 1.22, "asymmetry": 0.33, "Vzz_axis": "along its bonds to Po and Se", "isotope": "137Ba", "quadrupole_coupling_size_MHz": 6.99, "highest_NQR_line_MHz": 3.55}, "Ba2": {"Vzz_1e21_V_per_m2": 1.1, "asymmetry": 0.24, "Vzz_axis": "along its bonds to Po and Se", "isotope": "137Ba", "quadrupole_coupling_size_MHz": 6.25, "highest_NQR_line_MHz": 3.15}, "Po1": {"Vzz_1e21_V_per_m2": -7.06, "asymmetry": 0.92}, "Po2": {"Vzz_1e21_V_per_m2": -4.3, "asymmetry": 0.09}, "Po3": {"Vzz_1e21_V_per_m2": -3.63, "asymmetry": 0.01}, "Se": {"Vzz_1e21_V_per_m2": 0.24, "asymmetry": 0.01}}}, "ground_state": {"method": "r²SCAN+rVV10", "program": "dft", "energy_above_hull_meV_per_atom": 16, "magnetic_order": "none"}, "notes_on_the_results": {"notes": ["Where the asymmetry is near 1, Vzz's sign and axis say little."]}, "run_times": {"this_property": ["r²SCAN+rVV10 single point with electric field gradients (12 atoms, 100 k-points): 28 s on 16 vCPUs (Intel Xeon)."]}}